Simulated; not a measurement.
{"formula": "MgCd3Te4", "space_group": "I-42m", "property": "self-trapping of a carrier as a small polaron", "of": {"carrier": "electron"}, "method": {"name": "r²SCAN+rVV10 supercell at one k-point, searched from several distortions in PBEsol, with the carrier's self-interaction avoided by taking its energy from an orbital of the distorted, neutral cell and its forces from a run with a twentieth of it", "program": "VASP 6.6.1, with our DFT code for the permittivities", "known_error": "In 34 cases in oxides and halides, of which only three were free holes, it agreed with measurement on whether a carrier traps itself."}, "notes": ["A starting distortion around a single atom was calculated for Cd, and for no other element.", "The values leave out spin–orbit coupling.", "The remaining notes are on the crystal's structure and ground state.", "The gap in r²SCAN+rVV10 is typically 20 to 30% too narrow, by our tests.", "With spin–orbit coupling a gap in r²SCAN+rVV10 is usually too narrow, so it needn't be nearer the real one than the gap without."], "structure": {"cell": {"a": 6.497, "c": 12.993}, "sites": [["Mg", "2a", 0, 0, 0], ["Cd", "2b", 0, 0, 0.5], ["Cd", "4d", 0, 0.5, 0.25], ["Te", "8i", 0.2472, 0.2472, 0.1237]], "relaxed_in": "r²SCAN+rVV10", "starting_structure": "a calculated one from the Alexandria database"}, "values": {"trapping_energy_eV": 0.0}, "ground_state": {"method": "r²SCAN+rVV10", "program": "our DFT code", "energy_above_hull_meV_per_atom": 2, "magnetic_order": "none"}, "notes_on_the_results": {"notes": ["The supercell has 48 atoms, and its images lie 12.2 Å apart. In that cell, at one mean-value k-point, away from Γ, VASP relaxed two starting distortions with PBEsol, in which none bound the electron, and then the likeliest of them with r²SCAN+rVV10. In r²SCAN+rVV10, at that k-point, the undistorted cell's lowest empty orbital is 55% on Te and 41% on Cd, counting only what lies within spheres about the atoms, which would miss much of it if it is s-like.", "No self-trapped electron was found. From the likeliest starting structure it spread too far to count as localised in both functionals, even when the forces that it exerts on the atoms were artificially increased. So the trapping energy is given as 0. A large polaron, wider than the cell, isn't ruled out."]}, "run_times": {"this_property": ["Our DFT code, r²SCAN single point, 2 runs (8 atoms): 9 s (32 k-points) and 12 s (147 k-points) on 4 vCPUs (AMD EPYC).", "Our DFT code, r²SCAN single point with band energies, 2 runs (8 atoms, 32 k-points): 8 s (bands at 10 k-points) and 14 s (bands at 39 k-points) on 4 vCPUs (AMD EPYC).", "Our DFT code, r²SCAN DFPT Γ-point phonons, permittivity and Born charges with their ground state (8 atoms, 75 k-points, 7×7×7 k-mesh for the density and further k-points of its own for the field's response): 57 s on 16 vCPUs (AMD EPYC).", "pydefect, finite-size charge corrections: 2 s on 4 vCPUs (Intel Xeon)."]}}